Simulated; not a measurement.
{"formula": "Ti4VAu3", "space_group": "P4/mmm", "property": "magnetic moments under pressure", "method": {"name": "r²SCAN, from cells of slightly less and more volume with the shape and atoms relaxed, at 0 K", "program": "dft", "known_error": "In our tests of r²SCAN on three strongly magnetic metals, the net moment's fall with pressure was within 12% of the measured one in two of them, but three times too small in YFe₂, and in 29 crystals whose d ln m/d ln V was 1 or more, another meta-GGA found no magnetic order in half, and typically differed by a factor of two in the rest."}, "notes": ["The values leave out spin–orbit coupling.", "The remaining notes are on the crystal's structure and ground state.", "r²SCAN can give a metal moments that are too large, or that the real one lacks, and can choose the wrong order."], "caution": "The crystal's structure or ground state is in some doubt; see the notes after the results.", "values": {"log_moment_slope_with_log_volume": 3.92, "hydrostatic_bulk_modulus_GPa": 136}, "structure": {"cell": {"a": 3.039, "c": 14.34}, "sites": [["Ti", "2g", 0, 0, 0.1091], ["Ti", "2g", 0, 0, 0.369], ["V", "1c", 0.5, 0.5, 0], ["Au", "1d", 0.5, 0.5, 0.5], ["Au", "2h", 0.5, 0.5, 0.2339]], "relaxed_in": "r²SCAN", "starting_structure": "a calculated one from the Alexandria database"}, "ground_state": {"method": "r²SCAN", "program": "dft", "energy_above_hull_meV_per_atom": 59, "magnetic_order": "ferrimagnetic", "kind_of_order_is_decided_in_this_method": false}, "notes_on_the_results": {"notes": ["With 2% less and more volume (steps of 0.02 in ln V), and the shape and atoms relaxed, in the same magnetic order, the pressure changes by +2.84 and −2.60 GPa, which is a bulk modulus of 136 GPa. Each 1% of volume changes a by 0.41% and c by 0.18%.", "The integral of the spin density's size, which is 0.50 μB per atom, changes by −8.46% when squeezed and by +7.24% when stretched, so d ln m/d ln V is 3.92. The net moment changes by −0.185 and +0.159 μB per formula unit.", "The remaining notes are on the crystal's structure and ground state.", "The magnetic order is undecided, since the lowest states are too close to rank with confidence."]}, "run_times": {"this_property": ["r²SCAN relaxation in a fixed cell, 5 runs (8 atoms, 676 k-points, spin-polarised): from 16 s (1 step) to 77 s (3 steps) on 16 vCPUs, summing to 3.7 min."]}}